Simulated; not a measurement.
{"formula": "C14H10F6N2", "space_group": "P-1", "property": "relaxed structure and formation energy", "method": {"name": "r²SCAN+rVV10", "program": "dft", "known_error": "On molecular and organic crystals with hydrogen in our tests, none with a Hubbard U, it put 14 formation energies 0.1 eV per atom below their measured enthalpies, and made volumes 5% too small, on average. Its competing phases and elements may have used any of our builds. Put on one zero, their energies agreed within 0.13 meV per atom in nine of ten, but about one magnetic run in fifty ended in another state."}, "notes": ["The hull is built from a list of measured and predicted phases of these elements, in the same method. Most of those were relaxed by a learned potential and then loosely by DFT, which in a few left the potential's cell as it was.", "The formation energy leaves out zero-point energy, which matters with so much hydrogen.", "The cohesive energy is relative to free atoms, and not to free molecules.", "An organic compound can lie far above the hull and still keep, since its bonds change only over high barriers.", "The groups are judged by their atoms' distances, and leave out bonds to metals.", "A label such as C1 counts that element's sites, in the structure's order.", "The formation energy is relative to graphite, H₂ molecules, N₂ molecules and F₂ molecules.", "Our list of phases has no other structure of this formula, so none was compared.", "In a crystal of molecules, the gap in r²SCAN+rVV10 was typically 35 to 45% narrower than by G₀W₀ in our tests."], "values": {"formation_energy_eV_per_atom": -0.362, "energy_above_hull_meV_per_atom": 393, "cohesive_energy_eV_per_atom": 4.93, "band_gap_eV": 3.18, "gap_is_direct": true, "least_direct_gap_eV": 3.18, "density_g_per_cm3": 1.64, "volume_Å3_per_atom": 10.14, "magnetic_order": "none", "covalent_groups_of_non_metals_per_formula_unit": {"C14H10F6N2": 1}, "dimensions_of_bonding": 0, "is_polar": false, "nearest_neighbours_Å": {"C–H": 1.08, "C–N": 1.15, "C–C": 1.34, "C–F": 1.34}, "neighbours": {"C1 and C12": "1 N at 1.15 Å and 1 C at 1.45 to 1.46 Å (N–C–C 177 to 178°)", "C2 and C14": "3 F at 1.34 to 1.35 Å and 1 C at 1.53 to 1.54 Å", "C3 and C4": "1 H at 1.09 Å and 3 C at 1.49 to 1.61 Å", "C5 and C13": "3 H at 1.09 to 1.10 Å and 1 C at 1.49 Å", "C6": "4 C at 1.45 to 1.61 Å", "C7": "4 C at 1.53 to 1.60 Å", "C8 and C10": "3 C at 1.35 to 1.51 Å", "C9 and C11": "1 H at 1.08 Å and 2 C at 1.34 to 1.49 Å (C–C–C 111 to 113°)", "H1, H2, H3, H4, H5, H6, H7, H8, H9 and H10": "1 C at 1.08 to 1.10 Å", "N1 and N2": "1 C at 1.15 Å", "F1, F2, F3, F4, F5 and F6": "1 C at 1.34 to 1.35 Å"}, "lowest_mixture_of_other_formulas": [{"formula": "NH4(HF)3F", "space_group": "R3c", "share_of_atoms": 0.536, "formation_energy_eV_per_atom": -1.365, "structure_is_from": "the Materials Project"}, {"formula": "C", "share_of_atoms": 0.435}, {"formula": "N2", "space_group": "P4_2/mnm", "share_of_atoms": 0.018, "formation_energy_eV_per_atom": -0.047, "structure_is_from": "the Materials Project"}, {"formula": "CF4", "space_group": "C2/c", "share_of_atoms": 0.011, "formation_energy_eV_per_atom": -2.036, "structure_is_from": "the Materials Project"}], "energy_above_that_mixture_meV_per_atom": 393}, "structure": {"cell": {"a": 6.441, "b": 9.035, "c": 11.93, "alpha": 84.59, "beta": 78.91, "gamma": 72.32}, "sites": [["C", "2i", 0.0113, 0.4933, 0.3613], ["C", "2i", 0.027, 0.3629, 0.1506], ["C", "2i", 0.0678, 0.2027, 0.4142], ["C", "2i", 0.0645, 0.1357, 0.3001], ["C", "2i", 0.1039, 0.8928, 0.1301], ["C", "2i", 0.1637, 0.3372, 0.3468], ["C", "2i", 0.1748, 0.2579, 0.2308], ["C", "2i", 0.2036, 0.9677, 0.3041], ["C", "2i", 0.2283, 0.0753, 0.4692], ["C", "2i", 0.2282, 0.8605, 0.2276], ["C", "2i", 0.3005, 0.9473, 0.4069], ["C", "2i", 0.3711, 0.3417, 0.3756], ["C", "2i", 0.3879, 0.7014, 0.2311], ["C", "2i", 0.4109, 0.1946, 0.1647], ["H", "2i", 0.0033, 0.1829, 0.8604], ["H", "2i", 0.0997, 0.8469, 0.7193], ["H", "2i", 0.0903, 0.7465, 0.5315], ["H", "2i", 0.002, 0.0127, 0.1232], ["H", "2i", 0.2175, 0.8648, 0.049], ["H", "2i", 0.2719, 0.0874, 0.5502], ["H", "2i", 0.3146, 0.6142, 0.2122], ["H", "2i", 0.4133, 0.8391, 0.432], ["H", "2i", 0.4486, 0.6684, 0.3116], ["H", "2i", 0.4683, 0.3051, 0.8366], ["N", "2i", 0.1076, 0.383, 0.6239], ["N", "2i", 0.4689, 0.6541, 0.5968], ["F", "2i", 0.024, 0.2839, 0.0616], ["F", "2i", 0.0941, 0.4873, 0.1093], ["F", "2i", 0.1818, 0.5847, 0.7955], ["F", "2i", 0.4162, 0.1097, 0.0778], ["F", "2i", 0.4505, 0.8955, 0.769], ["F", "2i", 0.4958, 0.3111, 0.1212]], "relaxed_in": "r²SCAN+rVV10", "before_relaxation": {"source": "a measured one from the Crystallography Open Database", "space_group": "P-1", "cell": {"a": 6.691, "b": 9.357, "c": 12.235, "alpha": 85.38, "beta": 80.14, "gamma": 70.89}, "sites": [["C", "2i", 0.01, 0.4874, 0.3612], ["C", "2i", 0.0197, 0.3607, 0.1551], ["C", "2i", 0.0661, 0.2056, 0.4075], ["C", "2i", 0.0676, 0.1375, 0.2959], ["C", "2i", 0.1126, 0.8971, 0.1325], ["C", "2i", 0.1588, 0.3321, 0.3448], ["C", "2i", 0.1683, 0.2565, 0.2305], ["C", "2i", 0.2035, 0.9747, 0.3024], ["C", "2i", 0.2194, 0.0802, 0.4644], ["C", "2i", 0.2287, 0.8673, 0.2291], ["C", "2i", 0.2943, 0.9558, 0.4046], ["C", "2i", 0.3634, 0.3301, 0.3746], ["C", "2i", 0.3773, 0.7087, 0.2389], ["C", "2i", 0.3949, 0.1945, 0.166], ["H", "2i", 0.0146, 0.1298, 0.8507], ["H", "2i", 0.0704, 0.8497, 0.7203], ["H", "2i", 0.072, 0.7564, 0.5492], ["H", "2i", 0.078, 0.0007, 0.1112], ["H", "2i", 0.201, 0.8388, 0.0712], ["H", "2i", 0.2559, 0.096, 0.5334], ["H", "2i", 0.3241, 0.6338, 0.2181], ["H", "2i", 0.3952, 0.8664, 0.4278], ["H", "2i", 0.4037, 0.6827, 0.3148], ["H", "2i", 0.4866, 0.304, 0.8025], ["N", "2i", 0.1036, 0.3931, 0.6225], ["N", "2i", 0.482, 0.6692, 0.5991], ["F", "2i", 0.0138, 0.2909, 0.0668], ["F", "2i", 0.0766, 0.4828, 0.118], ["F", "2i", 0.183, 0.5869, 0.7915], ["F", "2i", 0.4005, 0.1167, 0.0793], ["F", "2i", 0.4654, 0.8965, 0.7724], ["F", "2i", 0.475, 0.3063, 0.1275]]}}, "measured": ["Measured at 221 K: a = 6.691 Å, b = 9.357 Å, c = 12.235 Å, α = 85.38°, β = 80.14° and γ = 70.89° (Journal of Organic Chemistry, 2003; COD 4022313). The relaxed volume is 9.0% smaller. In the measured cell, the relaxed fractional coordinates put every atom but H within 0.20 Å of its measured place, and every H within 0.50 Å. A measured place of H is often rough, above all where it was found with X-rays, which hardly see H and put it too near the atom that it is bonded to."], "notes_on_the_results": {"notes": ["DFT reaches this structure both by itself and after a learned potential has taken the relaxation's first steps. No distortion of lower symmetry was looked for, except any that an order of spins or orbitals brings, so the crystal may be unstable against one.", "Its volume ends 9% smaller than in the measured structure from which it began. The calculation leaves out thermal and zero-point expansion.", "The strongest bonds, judged by their lengths, form separate C₁₄H₁₀N₂F₆ groups, and the shortest contact between those is H–H at 2.37 Å. Between atoms other than H it is F–F at 2.68 Å.", "No moments survive from a start with parallel spins.", "The band gap is direct, at the zone-boundary point k = (0.5, 0, 0.5). Here k is in the reciprocal axes of the conventional cell."]}, "run_times": {"relaxation_and_ground_state": ["The learned potential PET-MAD, first guess at the structure, which DFT may not use (64 atoms): 50 s on 4 vCPUs (AMD EPYC).", "r²SCAN+rVV10 single point, 2 runs (64 atoms, spin-polarised): 24 s (12 k-points) and 29 s (18 k-points) on 16 vCPUs (Intel Xeon).", "r²SCAN+rVV10 relaxation, 4 runs (64 atoms): from 27 s (18 k-points, 2 steps) to 63 s (72 k-points, 2 steps) on 16 vCPUs (Intel Xeon), summing to 3.0 min.", "r²SCAN+rVV10 single point with band energies, 2 runs (64 atoms, 18 k-points): 34 s (bands at 55 k-points) and 51 s (bands at 87 k-points) on 16 vCPUs (Intel Xeon).", "Together these used 88 vCPU-minutes."]}}